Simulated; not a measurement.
{"material": "amorphous SiO₂/largely crystalline HfO₂ with an oxide layer of Ca", "family": "dipole layers between amorphous silica and largely crystalline hafnia", "design": {"dopant": "Ca", "codopant": null, "share": 50}, "added_cations_1e14_per_cm2": {"Ca": 7.26}, "method": "Learned potentials made this structure. NEP89 quenched the two films, and PET-MAD relaxed them, and then, with every mass set to 25 u, melted the middle of the stack at 5000 K, held it at 3200 K for 4.5 ps, cooled it to 1400 K in 9 ps and then to 100 K, and relaxed it. r²SCAN at 500 eV (PAW, Γ point, dipole correction) then relaxed it for up to 12 steps, towards 0.12 eV/Å. Atoms tagged 0 stayed where the potentials put them, and those tagged 2 moved as one body. The undoped stacks' and crystalline oxides' values were calculated beforehand in the DFT code, with the same PAW files. A threshold shift is the vacuum step of a blank, which is the same stack with a layer of HfO₂, less this stack's.", "check_against_measurements": "This method missed its check: for six elements, differences between mean shifts were 0.32 V off, where 0.25 was allowed and predicting no change gives 0.44. That supports a large change's direction, and not its size. The other quantities are unchecked. No measured shift was compared for Ca.", "limits": "There is no silicon channel, gate metal or fixed charge, and the layer was put at the interface by hand. The potentials have no explicit long-range electrostatics. PET-MAD's energies favour large dipoles more than r²SCAN's do, so it probably exaggerates differences between layers. The slab's free faces can set its gap. The melt's height is fixed by an assumed volume for each oxide, which the added thickness mostly repeats.", "note": "This is one small glass. Its step scatters from glass to glass by 0.6 to 1.2 V, depending on the layer, so only the mean of many is a prediction. A state's shares are as the DFT code divides it among the atoms, and another division would give other shares.", "zero_of_the_shifts": "The blank only adds HfO₂ to HfO₂, which should shift nothing, yet its vacuum step lies 0.26 ± 0.05 V from that of the stack with no layer, for an unknown cause. So the zero of these shifts is unsure by about that much, and those from the blank were mostly more negative than the measured ones.", "threshold_shift_of_all_cells_V": {"mean": -0.842, "standard_error": 0.079, "cells": 128, "mean_from_the_stack_with_no_layer": -0.578}, "r2SCAN": {"vacuum_step_hafnia_less_silica_eV": -2.129, "slab_gap_eV": 3.497, "highest_filled_state_shares": {"Si": 0.03, "O": 0.94, "Hf": 0.0, "Ca": 0.03}, "lowest_empty_state_shares": {"Si": 0.0, "O": 0.4, "Hf": 0.6, "Ca": 0.0}, "threshold_shift_V": 0.585, "largest_force_left_eV_per_angstrom": 0.052, "dopants": {"Ca": {"effective_coordination_number": 5.09, "oxygen_bond_angstrom": 2.328, "share_of_its_oxygens_on_Si": 0.47, "share_of_its_oxygens_on_Hf": 0.6}}, "Si_O_Si_bridges": 43, "oxygens_on_one_Si": 10, "O_O_bonds": 0}, "structure_from_the_learned_potentials": {"cell_angstrom": [10.5, 10.5, 28.0], "elements": "Si O Si Si Si O O O O Si O O Si O O O O O Si O O Si O O Si Si O Si O Si O O O O Si O O Si O Si O O O Si Si O Si Si Si O Si O O O Si O O O O O O O O Si O O O O O Si O O Hf O Hf O O O O O O Hf O O O Hf Hf O Hf O O Hf Hf Hf O O Hf O Hf O O Hf Hf Hf O Hf O O O Hf O O Hf Hf Hf O O O O O O Hf O O Hf O O O O O O O O O O Hf O O Hf Hf O O O O Ca O Ca O Ca O Ca O O Ca O Ca Ca Ca O O", "tags": "0000100111000100000111001101100111011011100001101100001110011011110010002212121222122121222221112111211221222211221221211221112222211111121111111111111111111111", "positions_angstrom": [[8.664, 9.329, 6.112], [10.185, 8.838, 6.051], [7.684, 6.596, 5.965], [7.259, 2.282, 8.391], [7.983, 7.166, 11.345], [2.057, 10.131, 6.033], [5.978, 1.662, 7.597], [2.777, 5.134, 11.609], [4.718, 4.736, 13.295], [2.785, 2.37, 8.97], [9.453, 3.037, 5.118], [3.985, 9.291, 7.508], [4.941, 5.082, 6.138], [0.705, 7.272, 10.17], [10.035, 4.465, 7.367], [1.264, 8.725, 8.097], [8.048, 9.364, 7.632], [1.68, 3.224, 8.164], [7.469, 8.053, 8.431], [4.201, 7.18, 12.068], [3.267, 7.539, 9.261], [1.863, 9.699, 12.224], [6.226, 5.941, 5.622], [8.746, 0.332, 5.501], [5.238, 4.358, 9.081], [4.329, 5.564, 11.864], [8.416, 2.32, 7.275], [8.654, 1.907, 11.11], [4.167, 3.166, 9.132], [5.539, 1.998, 6.051], [4.389, 0.881, 5.781], [1.895, 5.805, 14.035], [0.213, 5.642, 12.247], [7.813, 1.468, 9.68], [3.386, 0.126, 6.822], [2.319, 2.075, 10.49], [0.496, 4.756, 9.819], [2.026, 5.938, 5.985], [8.443, 0.574, 11.965], [4.601, 8.525, 12.873], [6.736, 3.739, 8.91], [6.88, 1.986, 5.128], [7.811, 8.13, 5.364], [4.512, 8.522, 8.809], [0.859, 4.606, 8.281], [10.256, 2.13, 10.839], [1.167, 2.098, 11.614], [1.22, 8.806, 6.475], [1.604, 4.925, 12.698], [5.122, 5.138, 10.508], [9.922, 4.499, 5.738], [8.8, 5.603, 5.343], [1.813, 5.718, 7.586], [5.887, 7.891, 8.29], [10.427, 5.98, 10.684], [1.355, 3.311, 12.719], [4.701, 7.946, 14.452], [4.932, 5.23, 7.742], [3.539, 5.602, 5.52], [1.931, 9.444, 10.62], [1.294, 0.728, 12.493], [0.9, 5.006, 5.222], [4.847, 9.483, 10.029], [1.821, 8.238, 9.53], [7.717, 8.219, 10.045], [8.774, 7.948, 12.496], [4.967, 3.49, 5.827], [1.839, 7.519, 5.732], [0.867, 8.77, 13.025], [8.409, 1.913, 5.704], [7.998, 6.759, 7.579], [3.024, 1.074, 8.066], [6.322, 5.215, 21.356], [7.433, 3.465, 21.066], [4.986, 10.31, 18.658], [10.155, 10.462, 20.868], [7.406, 5.4, 15.071], [7.764, 1.716, 22.88], [8.311, 3.797, 17.694], [4.955, 1.712, 22.832], [10.154, 3.458, 20.864], [3.657, 10.462, 22.455], [3.296, 7.013, 17.235], [2.185, 10.461, 21.063], [7.435, 10.467, 21.066], [2.162, 8.798, 17.493], [1.07, 1.712, 21.345], [6.11, 5.246, 19.171], [1.072, 8.712, 21.348], [2.513, 8.713, 22.878], [2.512, 1.715, 22.871], [8.91, 3.462, 22.453], [1.072, 5.211, 21.346], [9.93, 3.238, 18.66], [8.901, 1.424, 18.306], [0.854, 6.83, 17.26], [6.322, 8.716, 21.354], [6.784, 6.435, 12.12], [10.036, 7.098, 18.75], [8.542, 6.505, 17.701], [4.906, 10.465, 20.872], [4.797, 7.012, 18.722], [2.066, 5.117, 17.687], [8.909, 10.464, 22.455], [7.766, 5.213, 22.882], [2.006, 1.711, 17.088], [10.207, 1.713, 22.824], [4.956, 5.214, 22.83], [2.184, 6.962, 21.064], [6.319, 1.715, 21.355], [5.898, 6.937, 17.039], [0.749, 3.43, 17.121], [3.658, 6.961, 22.456], [3.655, 3.462, 22.455], [10.12, 10.472, 18.77], [10.152, 6.961, 20.864], [4.956, 8.712, 22.828], [3.527, 5.305, 19.04], [2.513, 5.212, 22.876], [3.081, 2.058, 15.391], [5.756, 1.761, 19.084], [8.912, 6.962, 22.456], [7.766, 8.718, 22.881], [0.873, 1.692, 19.191], [4.83, 3.628, 18.812], [3.1, 2.975, 18.133], [4.904, 6.962, 20.871], [10.208, 5.21, 22.821], [4.904, 3.462, 20.872], [2.185, 3.464, 21.059], [10.208, 8.707, 22.824], [8.995, 8.868, 18.71], [0.964, 8.712, 19.19], [6.128, 8.689, 19.217], [2.091, 8.376, 15.48], [7.141, 5.307, 16.991], [0.526, 5.12, 19.188], [7.434, 6.966, 21.071], [4.467, 3.475, 15.084], [3.24, 6.818, 15.207], [8.74, 8.642, 15.211], [8.847, 6.053, 10.528], [5.819, 2.108, 14.811], [3.211, 4.864, 16.006], [7.069, 4.41, 13.073], [6.032, 10.374, 16.954], [0.014, 7.339, 14.469], [5.994, 9.293, 12.84], [7.11, 7.565, 14.128], [3.357, 0.119, 17.326], [7.092, 1.91, 16.935], [5.571, 3.775, 16.877], [3.648, 8.739, 18.918], [9.455, 9.916, 13.442], [7.998, 3.188, 11.709], [7.512, 8.606, 17.136], [4.606, 0.177, 15.103], [6.652, 10.19, 10.896], [0.801, 10.469, 17.108], [3.393, 9.634, 12.869]]}, "structure_after_r2SCAN": {"cell_angstrom": [10.5, 10.5, 28.0], "elements": "Si O Si Si Si O O O O Si O O Si O O O O O Si O O Si O O Si Si O Si O Si O O O O Si O O Si O Si O O O Si Si O Si Si Si O Si O O O Si O O O O O O O O Si O O O O O Si O O Hf O Hf O O O O O O Hf O O O Hf Hf O Hf O O Hf Hf Hf O O Hf O Hf O O Hf Hf Hf O Hf O O O Hf O O Hf Hf Hf O O O O O O Hf O O Hf O O O O O O O O O O Hf O O Hf Hf O O O O Ca O Ca O Ca O Ca O O Ca O Ca Ca Ca O O", "tags": "0000100111000100000111001101100111011011100001101100001110011011110010002212121222122121222221112111211221222211221221211221112222211111121111111111111111111111", "positions_angstrom": [[8.664, 9.329, 6.112], [10.185, 8.838, 6.051], [7.684, 6.596, 5.965], [7.259, 2.282, 8.391], [8.005, 7.239, 11.291], [2.057, 10.131, 6.033], [5.978, 1.662, 7.597], [2.8, 5.024, 11.574], [4.84, 4.739, 13.188], [2.795, 2.374, 8.957], [9.453, 3.037, 5.118], [3.985, 9.291, 7.508], [4.941, 5.082, 6.138], [0.724, 7.245, 10.146], [10.035, 4.465, 7.367], [1.264, 8.725, 8.097], [8.048, 9.364, 7.632], [1.68, 3.224, 8.164], [7.469, 8.053, 8.431], [4.142, 7.138, 12.024], [3.28, 7.516, 9.238], [1.935, 9.645, 12.182], [6.226, 5.941, 5.622], [8.746, 0.332, 5.501], [5.251, 4.347, 9.05], [4.331, 5.532, 11.793], [8.416, 2.32, 7.275], [8.721, 1.938, 11.065], [4.187, 3.154, 9.128], [5.539, 1.998, 6.051], [4.389, 0.881, 5.781], [1.922, 5.665, 13.986], [0.222, 5.633, 12.213], [7.813, 1.476, 9.684], [3.386, 0.126, 6.822], [2.386, 2.05, 10.489], [0.47, 4.728, 9.817], [2.026, 5.938, 5.985], [8.336, 0.744, 12.062], [4.682, 8.496, 12.747], [6.75, 3.74, 8.897], [6.88, 1.986, 5.128], [7.811, 8.13, 5.364], [4.512, 8.522, 8.809], [0.859, 4.606, 8.281], [10.323, 1.875, 10.725], [1.192, 2.002, 11.557], [1.22, 8.806, 6.475], [1.587, 4.843, 12.633], [5.164, 5.142, 10.466], [9.922, 4.499, 5.738], [8.8, 5.603, 5.343], [1.813, 5.718, 7.586], [5.887, 7.891, 8.29], [10.414, 5.973, 10.657], [1.26, 3.247, 12.637], [4.856, 7.889, 14.311], [4.932, 5.23, 7.742], [3.539, 5.602, 5.52], [1.966, 9.435, 10.574], [1.357, 0.668, 12.484], [0.9, 5.006, 5.222], [4.851, 9.432, 10.072], [1.834, 8.215, 9.508], [7.739, 8.292, 10.02], [8.83, 8.001, 12.418], [4.967, 3.49, 5.827], [1.839, 7.519, 5.732], [0.942, 8.691, 12.946], [8.409, 1.913, 5.704], [7.998, 6.759, 7.579], [3.024, 1.074, 8.066], [6.64, 5.17, 21.098], [7.752, 3.42, 20.808], [5.301, 10.284, 18.403], [10.473, 10.418, 20.61], [7.775, 5.432, 14.832], [8.083, 1.671, 22.622], [8.641, 3.764, 17.438], [5.274, 1.667, 22.574], [10.472, 3.413, 20.606], [3.976, 10.417, 22.197], [3.579, 6.977, 16.99], [2.504, 10.416, 20.805], [7.754, 10.422, 20.808], [2.495, 8.8, 17.237], [1.388, 1.667, 21.087], [6.431, 5.205, 18.917], [1.39, 8.667, 21.09], [2.832, 8.668, 22.62], [2.831, 1.67, 22.613], [9.228, 3.417, 22.195], [1.39, 5.166, 21.088], [10.246, 3.188, 18.409], [9.225, 1.381, 18.037], [1.124, 6.69, 16.972], [6.641, 8.671, 21.096], [6.777, 6.556, 12.057], [10.372, 7.041, 18.49], [8.845, 6.485, 17.479], [5.224, 10.42, 20.614], [5.1, 6.968, 18.454], [2.363, 5.046, 17.458], [9.227, 10.42, 22.197], [8.085, 5.168, 22.624], [2.317, 1.669, 16.816], [10.526, 1.668, 22.566], [5.274, 5.169, 22.573], [2.502, 6.917, 20.806], [6.638, 1.67, 21.097], [6.218, 6.905, 16.783], [1.058, 3.374, 16.878], [3.977, 6.916, 22.198], [3.974, 3.417, 22.197], [10.444, 10.434, 18.51], [10.471, 6.916, 20.606], [5.274, 8.667, 22.57], [3.851, 5.253, 18.788], [2.831, 5.167, 22.619], [3.379, 1.993, 15.128], [6.091, 1.724, 18.84], [9.23, 6.918, 22.198], [8.084, 8.674, 22.624], [1.193, 1.646, 18.946], [5.151, 3.586, 18.558], [3.433, 2.911, 17.872], [5.223, 6.918, 20.613], [10.526, 5.165, 22.563], [5.223, 3.418, 20.614], [2.503, 3.419, 20.802], [10.526, 8.663, 22.566], [9.345, 8.821, 18.51], [1.306, 8.652, 18.916], [6.442, 8.659, 18.968], [2.276, 8.317, 15.275], [7.468, 5.28, 16.74], [0.844, 5.068, 18.959], [7.752, 6.921, 20.813], [4.732, 3.428, 14.88], [3.376, 6.744, 14.976], [8.926, 8.693, 15.088], [8.838, 6.099, 10.486], [6.129, 2.124, 14.535], [3.502, 4.807, 15.796], [7.236, 4.481, 12.855], [6.338, 10.359, 16.705], [0.1, 7.271, 14.419], [6.033, 9.357, 12.78], [7.224, 7.602, 14.082], [3.667, 0.092, 17.098], [7.422, 1.882, 16.673], [5.898, 3.751, 16.627], [3.982, 8.7, 18.66], [9.566, 9.924, 13.296], [8.332, 3.383, 11.498], [7.802, 8.591, 17.005], [4.987, 0.153, 14.791], [6.661, 10.266, 10.847], [1.116, 10.447, 16.85], [3.468, 9.598, 12.796]]}, "run_times": ["melt and quench of 2 cells with the learned potential PET-MAD, 64 runs (160 atoms): 2,224 to 5,007 s each on 4 vCPUs (AMD EPYC, Intel Xeon).", "r²SCAN relaxation, 128 runs (160 atoms): 94 to 841 s each on 16 vCPUs (AMD EPYC, Intel Xeon).", "HSE06 single point, 4 runs (160 atoms): 440 to 697 s each on 16 vCPUs (AMD EPYC, Intel Xeon)."]}